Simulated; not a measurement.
{"material": "A free film of tetragonal (P4₂/nmc) HfO2 with (101) faces, 6 layers of cations thick, at its crystal's own lattice, bare", "series": ["A free film of tetragonal (P4₂/nmc) HfO2 with (101) faces, at its crystal's own lattice, bare. What changes is the thickness.", "A free film of HfO2 with faces that come from the fluorite cube's {111}, 6 layers of cations thick, at its crystal's own lattice, bare. What changes is the phase and its face.", "A free film of a compound in the phase tetragonal (P4₂/nmc) with (101) faces, 6 layers of cations thick, at its crystal's own lattice, bare. What changes is the compound.", "A free film of tetragonal (P4₂/nmc) HfO2 with (101) faces, 6 layers of cations thick, at its crystal's own lattice, with both faces ended alike. What changes is the ending.", "A free film of tetragonal (P4₂/nmc) HfO2 with (101) faces, 6 layers of cations thick, at its crystal's own lattice, bare. What changes is the cell, in which a larger one allows more reconstructions."], "method": "Plane-wave PAW DFT in VASP 6.6.1, with static nuclei and a 600 eV cutoff, on a neutral periodic film of Hf24O48 with 14 Å of vacuum and a dipole correction. It was cut from the crystal's r²SCAN+rVV10 structure (indexed on a cell of 3.565, 3.565 and 5.157 Å at 90.0°, 90.0° and 90.0°), with a face of 7.131 × 7.212 Å at 60.4°. Energies are on a 1×2 k-mesh that is shifted off Γ. Levels are on a 2×2 one with Γ, which can miss a band's edge, and so are HSE06's energies, as differences from r²SCAN+rVV10's. One-shot HSE06 is HSE06's energy and levels on r²SCAN+rVV10's orbitals, without self-consistency. There is no vibrational energy, substrate or electrode. The learned potential PET-MAD, with an electrostatic term of ours, relaxed 248 arrangements of a face on 1 cut between the layers of cations, with the inside held, and then 10 whole films. It also relaxed 3 starts made from the forms that like films take at another thickness or strain, in a smaller cell or in a like compound. With steps from PET-MAD, r²SCAN+rVV10 relaxed 1 structure. No larger cell was searched, and no other phase unless this film or a like one fell into it. Every atom was free, with no symmetry. The other functionals' values are single points on that structure and on its crystal's. By our own marks, a film keeps its phase if at most a twentieth of its middle layers' bonds break, as few are new, and as vectors they lie within 0.3 Å of the crystal's on average, and keep 40% of the differences between their lengths. A bond that moves by over 1.2 Å counts as broken.", "known_errors": ["r²SCAN+rVV10's bare surface energies, as means over Wulff shapes, against 17 measured on oxides, nearly all by calorimetry on powders: 28% off on average (our mark is 25%), and 7 are too large in size; the changes between them are 79% off (mark 50%), and 37 of 49 go the right way. This missed our marks. The measurements disagree too: monoclinic ZrO2 has 3.45 J/m² by its heat of solution (Radha et al., 2009), and 1.93 by that of adsorbing water (Drazin and Castro, 2015).", "r²SCAN+rVV10's shifts of the outer atoms, against 18 from diffraction on TiO2, Al2O3, MgO and ZnO: 64% off on average (our mark is 40%), and 12 are too large in size; 16 of 18 have the right sign. This missed our marks.", "The crystals' ionisation energies in HSE06, one-shot or self-consistent, against 9 from photoemission on oxides and GaN: 7% off on average (our mark is 10%), and 3 are too large in size; the changes between them are 71% off (mark 50%), and 24 of 27 go the right way. This missed our marks.", "A search with twice the effort, from another seed, found a lower form, by over 0.02 J/m², in 0 of 40 bare films that keep their phase. The largest gain was 0.00 J/m², or 0% of their mean surface energy.", "The records give the forms so found, but a film with no such start may have missed as much.", "In PBEsol, Quantum ESPRESSO's energies for each area differ from VASP's by 1.1% on average, in 82 of our bare films.", "On average over the 348 of our bare HfO2 films that had both, one-shot HSE06 differs from self-consistent HSE06 by 0.3% in the energy for each area, +0.05 eV (+0.6%) in the ionisation energy and +0.13 eV (+2.5%) in the gap.", "Another code, our DFT code, with its own PAW files, puts the polar, antipolar and tetragonal crystals' r²SCAN+rVV10 energies over the monoclinic's within 2.1 meV per cation of VASP's, and within 3.5%."], "thickness_at_the_crystal's_density_nm": 1.76, "r²SCAN+rVV10_phase": "Of the 96 bonds that its middle has as cut, it has broken 0, and it has made 0 new. As vectors they lie 0.03 Å from the crystal's, and have 92% of the differences between their lengths. The coordination there is 6.9. So it keeps its phase.", "energies": {"about": "The film's energy over that of its crystal, for the area of its two faces, so it's their mean.", "surface_energy_J_per_m2": {"r²SCAN+rVV10": 1.558, "r²SCAN": 1.318, "PBEsol": 1.242, "LDA": 1.474, "one-shot HSE06": 1.201, "spread_as_percent_of_the_main_value": 23}, "the_compound's_usual_phase": "monoclinic (P2₁/c)", "the_film's_energy_over_that_phase's_crystal_meV_per_cation": {"r²SCAN+rVV10": 490.1, "r²SCAN": 453.9, "PBEsol": 423.6, "LDA": 457.3, "one-shot HSE06": 434.7}, "its_own_crystal's_part_of_that_meV_per_cation": {"r²SCAN+rVV10": 127.8, "r²SCAN": 147.5, "PBEsol": 134.8, "LDA": 114.6, "one-shot HSE06": 155.5}}, "r²SCAN+rVV10_stress": {"about": "The film's stress beyond its crystal's, as the mean of its two faces. It's positive where a face would shrink, and x is along the cell's first axis.", "surface_stress_N_per_m": {"xx": 6.05, "yy": 5.2, "xy": -0.03}}, "levels_eV": {"the_top's_vacuum_over_the_bottom's": {"r²SCAN+rVV10": 0.0, "r²SCAN": 0.0, "PBEsol": 0.0, "LDA": 0.0}, "about_the_edges": "Against the vacuum beside each face. The film's own edges are its last filled and first empty levels, wherever in the film they lie. The crystal's edges are those of the bulk, placed by the mean potential at the middle layers' cations, so they leave out surface states and confinement.", "the_film's_own_edges": {"r²SCAN+rVV10": {"top": {"ionisation_energy": 7.16, "electron_affinity": 2.4}, "bottom": {"ionisation_energy": 7.15, "electron_affinity": 2.4}, "gap": 4.76}, "one-shot HSE06": {"top": {"ionisation_energy": 7.91, "electron_affinity": 1.93}, "bottom": {"ionisation_energy": 7.9, "electron_affinity": 1.93}, "gap": 5.97}}, "the_crystal's_edges": {"r²SCAN+rVV10": {"top": {"ionisation_energy": 7.66, "electron_affinity": 2.48}, "bottom": {"ionisation_energy": 7.65, "electron_affinity": 2.48}, "gap": 5.18}, "one-shot HSE06": {"top": {"ionisation_energy": 8.36, "electron_affinity": 2.02}, "bottom": {"ionisation_energy": 8.36, "electron_affinity": 2.01}, "gap": 6.35}}}, "r²SCAN+rVV10_structure": {"about": "Coordinations are Hoppe's effective ones, with their weighted bond lengths. An anion's charge is Bader's, with its hydrogens'. A face's anions are those down to 1.2 Å under its outer layer of cations.", "space_group_within_0.05_A": "P2_1/m", "its_cut_leaves_two_like_faces": true, "the_crystal": {"coordination": 6.8, "bond_A": 2.143, "bader_charge_e": 2.68, "anions": ["8 O on 4 cations at 2.21 Å, -1.34 e"]}, "layers_of_cations_from_the_top": {"coordination": [6.2, 7.0, 6.9, 6.9, 7.0, 6.2], "bond_A": [2.155, 2.149, 2.148, 2.148, 2.149, 2.155], "bader_charge_e": [2.67, 2.68, 2.68, 2.68, 2.68, 2.67]}, "spacings_between_them_A": [2.876, 2.924, 2.925, 2.924, 2.876], "their_changes_from_the_crystal's_percent": [-1.9, -0.3, -0.3, -0.3, -1.9], "each_face's_anions_and_any_foreign_ones_inside": {"top": ["4 O on 3 cations at 2.22 Å, -1.34 e", "4 O on 4 cations at 2.19 Å, -1.33 e"], "bottom": ["4 O on 3 cations at 2.22 Å, -1.34 e", "4 O on 4 cations at 2.19 Å, -1.33 e"]}, "cell_A": [[7.131, 0.0, 0.0], [3.565, 6.269, 0.0], [0.0, 0.0, 30.3]], "fractional_positions": {"O": "0.6091 0.2847 0.7683; 0.1091 0.2847 0.7683; 0.6317 0.7382 0.7623; 0.1317 0.7382 0.7623; 0.2720 0.9574 0.7190; 0.7720 0.9574 0.7190; 0.8008 0.4009 0.7115; 0.3008 0.4009 0.7115; 0.9415 0.6190 0.6731; 0.4415 0.6190 0.6731; 0.4689 0.0634 0.6654; 0.9689 0.0634 0.6654; 0.6080 0.2855 0.6247; 0.1080 0.2855 0.6247; 0.1373 0.7272 0.6164; 0.6373 0.7273 0.6164; 0.2758 0.9500 0.5770; 0.7759 0.9500 0.5770; 0.8065 0.3885 0.5678; 0.3065 0.3885 0.5678; 0.9436 0.6141 0.5286; 0.4436 0.6142 0.5286; 0.4754 0.0507 0.5196; 0.9755 0.0507 0.5196; 0.6128 0.2759 0.4805; 0.1128 0.2759 0.4804; 0.1444 0.7125 0.4715; 0.6444 0.7126 0.4714; 0.2815 0.9381 0.4322; 0.7816 0.9382 0.4322; 0.8124 0.3767 0.4230; 0.3125 0.3767 0.4230; 0.9509 0.5994 0.3836; 0.4511 0.5994 0.3836; 0.4801 0.0409 0.3753; 0.9801 0.0411 0.3753; 0.6189 0.2631 0.3346; 0.1190 0.2631 0.3346; 0.1470 0.7075 0.3269; 0.6470 0.7075 0.3269; 0.2878 0.9257 0.2885; 0.7879 0.9257 0.2885; 0.8159 0.3690 0.2810; 0.3159 0.3692 0.2810; 0.9564 0.5883 0.2378; 0.4565 0.5883 0.2378; 0.4800 0.0419 0.2317; 0.9801 0.0418 0.2317", "Hf": "0.9572 0.5873 0.7413; 0.4572 0.5873 0.7413; 0.4498 0.1011 0.7381; 0.9498 0.1011 0.7381; 0.2905 0.9202 0.6458; 0.7905 0.9202 0.6458; 0.2878 0.4260 0.6438; 0.7878 0.4260 0.6438; 0.6266 0.2484 0.5486; 0.1266 0.2484 0.5486; 0.6247 0.7520 0.5479; 0.1247 0.7520 0.5479; 0.9633 0.5747 0.4521; 0.4633 0.5747 0.4521; 0.9615 0.0783 0.4514; 0.4615 0.0783 0.4514; 0.8003 0.9006 0.3562; 0.3003 0.9006 0.3562; 0.7973 0.4064 0.3543; 0.2973 0.4064 0.3543; 0.1374 0.2256 0.2619; 0.6374 0.2256 0.2619; 0.1310 0.7393 0.2587; 0.6310 0.7393 0.2587"}}, "run_times": ["a crystal's r²SCAN+rVV10 relaxation in VASP, with steps from PET-MAD (12 atoms): 264 s on 8 vCPUs (AMD EPYC).", "a search of the faces with the learned potential PET-MAD, 2 runs (72 atoms): 217 to 561 s each on 16 vCPUs (AMD EPYC).", "a film's r²SCAN+rVV10 relaxation in VASP, with steps from PET-MAD (72 atoms): 1,843 s on 16 vCPUs (AMD EPYC).", "relaxations with the learned potential PET-MAD (72 atoms): 94 s on 8 vCPUs (AMD EPYC).", "a film's single points in VASP, in r²SCAN+rVV10, r²SCAN, PBEsol and the LDA, with Bader's charges by critic2 (72 atoms): 1,611 s on 16 vCPUs (AMD EPYC).", "a film's one-shot HSE06 single point in VASP, after one in r²SCAN+rVV10 (72 atoms): 877 s on 32 vCPUs (AMD EPYC).", "a crystal's single points in VASP, in r²SCAN+rVV10, r²SCAN, PBEsol and the LDA, with Bader's charges by critic2, 2 runs (12 atoms): 244 to 288 s each on 8 vCPUs (AMD EPYC).", "a crystal's one-shot HSE06 single point in VASP, after one in r²SCAN+rVV10, 3 runs (12 atoms): 135 to 234 s each on 8 vCPUs (AMD EPYC).", "a crystal's r²SCAN+rVV10 relaxation in VASP, with steps from PET-MAD (12 atoms): 473 s on 16 vCPUs (AMD EPYC).", "a crystal's single points in VASP, in r²SCAN+rVV10, r²SCAN, PBEsol and the LDA, with Bader's charges by critic2 (12 atoms): 176 s on 16 vCPUs (AMD EPYC)."]}